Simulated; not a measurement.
{"formula": "SrPtCu2", "space_group": "Pmmn", "property": "plasma frequency and Fermi velocity", "method": {"name": "r²SCAN", "program": "The DFT code and BoltzTraP2 26.3.1", "known_error": "In our tests on 28 metals, its plasma frequencies missed the measured ones by 13% in the median and were mostly too high, most of all in the magnets Fe and FeSn, at 1.7 and 2.6 times the measured."}, "notes": ["BoltzTraP2 interpolated the bands from 3912 irreducible k-points. The sums over the Fermi surface are at 300 K, without spin–orbit coupling. The plasma frequency is Drude's, unscreened. All electrons are taken to have one mean free path λ, which isn't calculated. Correlations that make electrons heavier are left out."], "structure": {"origin_choice": 2, "cell": {"a": 4.262, "b": 6.592, "c": 5.697}, "sites": [["Sr", "2a", 0.25, 0.25, 0.1096], ["Pt", "2b", 0.25, 0.75, 0.3243], ["Cu", "4e", 0.25, 0.057, 0.5963]], "relaxed_in": "r²SCAN", "starting_structure": "a calculated one from the Alexandria database"}, "values": {"plasma_frequency_eV": 3.71, "rms_fermi_velocity_1e5_m_per_s": 5.56, "resistivity_times_mean_free_path_1e-16_ohm_m2": 21.4, "lowest_plasma_frequency_eV": 2.35, "highest_plasma_frequency_eV": 4.66, "resistivity_times_mean_free_path_along_best_axis_1e-16_ohm_m2": 15.0, "resistivity_times_mean_free_path_along_worst_axis_1e-16_ohm_m2": 41.6}, "ground_state": {"method": "r²SCAN", "program": "dft", "energy_above_hull_meV_per_atom": 59, "magnetic_order": "none"}, "notes_on_the_results": {"notes": ["The plasma frequency is 4.66 eV along a, 3.77 along b and 2.35 along c, with a root mean square of 3.71. On their own k-mesh, these sums have 0.34 states per eV and atom at the Fermi level.", "The resistivity times λ is 15.0 × 10⁻¹⁶ Ω m² along a, 20.2 along b and 41.6 along c, with a harmonic mean of 21.4."]}, "run_times": {"this_property": ["r²SCAN single point with band energies (8 atoms, 280 k-points, bands at 96 k-points): 22 s on 4 vCPUs (AMD EPYC).", "r²SCAN single point with band energies, 12 runs (8 atoms, 280 k-points): from 9 s (bands at 216 k-points) to 21 s (bands at 740 k-points) on 16 vCPUs (AMD EPYC), summing to 3.1 min.", "BoltzTraP2, band interpolation and Boltzmann transport, 4 runs (8 atoms, 4 bands): from 4 s (96 irreducible k-points) to 20 s (1,480 irreducible k-points) on 4 vCPUs (AMD EPYC), summing to 33 s.", "BoltzTraP2, band interpolation and Boltzmann transport (8 atoms, 4 bands, 3,912 irreducible k-points): 54 s on 32 vCPUs (AMD EPYC).", "Together these used 82 vCPU-minutes."]}}